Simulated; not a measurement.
{"material": "Ag(001) on BaO-ended BaZrO₃(001) (cubic perovskite structure)", "family": "metal films on oxides and halides", "design": {"metal": "Ag(001)", "substrate": "BaZrO3(001):BaO"}, "interface": "Ag(001) on BaO-ended BaZrO₃(001) (cubic perovskite structure)", "metal_structure": "fcc", "model": "A clean film on a clean face, at 0 K. It is strained to a common cell with at least six of its atoms to a layer, and never to a smaller one or a multiple of that, even where the two lattices match, so it usually meets the face at many different sites. The work of adhesion is the work to part them, or twice the metal's surface energy if that is less. The contact angle follows from it by the Young–Dupré equation.", "method": "r²SCAN+rVV10 with PAW at 450 eV, in the DFT code. The learned potential PET-MAD searched for the face's reconstruction and the film's placing, and DFT relaxed the lowest that it found, with the ceramic's lower half held and the film's outer layers rigid. There is no dipole correction. Each material's crystal and surface energy, and an insulator's band edges, were calculated once beforehand, and aren't among this design's timed runs.", "check_against_measurements": {"summary": "The work of adhesion was compared with published wetting, mostly read at second hand (Harding 1970, Ogino 1973, Li 1992, Gladkikh 2015, and others). Nearly all is of liquid drops, whose works were divided by 0.78, the median ratio of the liquids' measured tensions to the calculated surface energies. On 46 pairs, changes were 0.73 J/m² off, against 0.84 for predicting none, but changes of substrate alone were no better than predicting none, and Fe, Co and Ni on silica came out about 1 J/m² too low. So the least change is supported only for a change of metal. A single contact angle, fitted to all pairs, does better, at 0.60. Pairs that reacted in the laboratory were left out, though some are allowed here, such as Ti on MgO. The angle was not scored, and the height and the barrier are unchecked. Three pairs that were found later, on Y₂O₃ and BaTiO₃, were missed by 0.4 to 0.6 J/m², and leave those figures nearly as they are. Only 16 of the listed crystals were compared, so the rest are unchecked, as are films of Sb, Bi and compounds.", "properties": {"work of adhesion": {"bar": "missed, with an error in a change of 0.73 J/m² where at most 0.45 was allowed, and 73% of signs right where 80% were needed", "least_change_taken_as_resolved": "0.8 J/m²"}}, "failed": {"a work of adhesion's change between two substrates": "an error in a change of 0.68 J/m², against a bar of 0.45 and 0.60 for predicting no change"}}, "known_limit": "The work to part is the strained film's, while the metal's surface energy is the unstrained one. The contact angle, the cap on the work of adhesion and any interface energy therefore mix the two, and may be biased where the strain changes the film's area by over 5%, as it does in this cell. The size of that bias wasn't calculated.", "work_of_adhesion_J_per_m2": 0.66, "work_to_part_J_per_m2": 0.66, "work_to_part_before_sides_relax_J_per_m2": 0.82, "work_to_part_by_PET_MAD_J_per_m2": 0.39, "given_back_as_sides_relax_J_per_m2": {"film": 0.13, "ceramic": 0.03}, "contact_angle_degrees": 119, "metal_surface_energy_J_per_m2": 1.29, "ceramic_surface_energy_mean_of_both_faces_J_per_m2": 1.36, "first_layer_above_highest_ceramic_atom_angstrom": 2.7, "first_layer_to_nearest_ceramic_atom": {"Ag–Ba": {"least_angstrom": 3.13, "mean_angstrom": 3.34, "film_atoms": 9, "film_atoms_near_the_least": 9, "near_means_within_angstrom": 0.35}, "Ag–O": {"least_angstrom": 2.55, "mean_angstrom": 3.24, "film_atoms": 9, "film_atoms_near_the_least": 4, "near_means_within_angstrom": 0.35}, "Ag–Zr": {"least_angstrom": 4.57, "mean_angstrom": 5.08, "film_atoms": 9, "film_atoms_near_the_least": 4, "near_means_within_angstrom": 0.35}}, "in_the_top_angstrom_of_a_cell_of_the_bare_face": "1 O and 1 Ba", "area_angstrom2": 70.3, "film_principal_strains": [-0.0299, -0.0299], "angle_as_laid_between_film_shortest_in_plane_bond_and_face_shortest_repeat_degrees": 0.0, "k_mesh": [3, 3, 1], "electron_barrier_with_HSE06_edges_eV": 2.12, "ceramic_HSE06_gap_on_its_mesh_eV": 4.71, "barrier_range_over_the_middle_atoms_eV": 0.72, "barrier_definition": "The bulk's HSE06 conduction edge, lined up on the electrostatic potential at the slab's middle atoms, less the slab's r²SCAN+rVV10 Fermi level. The range is the span of those atoms' line-ups. That span is between single sites of a thin, relaxed slab, and isn't the mean's error. In 173 test designs the innermost atoms alone moved the mean by at most about 0.25 eV.", "bulk_HSE06_and_r2SCAN_edges_seconds_on_16_CPUs": 10, "structure_relaxed_by_PET_MAD": {"cell_angstrom": [[8.387, 0.0, 0.0], [0.0, 8.387, 0.0], [0.0, 0.0, 26.476]], "elements": ["Ba", "Ba", "Ba", "Ba", "O", "O", "O", "O", "Zr", "Zr", "Zr", "Zr", "O", "O", "O", "O", "O", "O", "O", "O", "Ba", "Ba", "Ba", "Ba", "O", "O", "O", "O", "Zr", "Zr", "Zr", "Zr", "O", "O", "O", "O", "O", "O", "O", "O", "Ag", "Ag", "Ag", "Ag", "Ag", "Ag", "Ag", "Ag", "Ag", "Ag", "Ag", "Ag", "Ag", "Ag", "Ag", "Ag", "Ag", "Ag", "Ag", "Ag", "Ag", "Ag", "Ag", "Ag", "Ag", "Ag", "Ag", "Ag", "Ag", "Ag", "Ag", "Ag", "Ag", "Ag", "Ag", "Ag"], "positions_angstrom": [[8.389, -0.002, 11.597], [8.368, 4.19, 11.611], [4.192, 0.002, 11.526], [4.191, 4.193, 11.598], [2.162, 6.371, 11.714], [2.161, 2.025, 11.715], [6.227, 6.347, 11.71], [6.228, 2.05, 11.709], [2.098, 6.294, 9.675], [2.098, 2.094, 9.676], [6.285, 6.294, 9.673], [6.285, 2.094, 9.673], [-0.0, 6.276, 9.679], [0.0, 2.106, 9.679], [4.192, 6.274, 9.593], [4.192, 2.107, 9.593], [2.081, 0.0, 9.591], [2.085, 4.194, 9.689], [6.301, 0.0, 9.598], [6.301, 4.194, 9.674], [0.0, 0.0, 7.491], [0.0, 4.193, 7.491], [4.193, 0.0, 7.491], [4.193, 4.193, 7.491], [2.097, 6.29, 7.491], [2.097, 2.097, 7.491], [6.29, 6.29, 7.491], [6.29, 2.097, 7.491], [2.097, 6.29, 5.516], [2.097, 2.097, 5.516], [6.29, 6.29, 5.516], [6.29, 2.097, 5.516], [8.386, 6.29, 5.502], [8.386, 2.097, 5.502], [4.193, 6.29, 5.502], [4.193, 2.097, 5.502], [2.096, 8.386, 5.5], [2.096, 4.193, 5.5], [6.29, 8.386, 5.5], [6.29, 4.193, 5.5], [11.084, 4.205, 14.748], [11.105, 1.456, 14.372], [11.102, 6.953, 14.372], [8.308, 4.207, 14.861], [8.354, 1.429, 14.752], [8.352, 6.985, 14.753], [13.915, 4.201, 14.758], [13.992, 1.452, 14.402], [13.991, 6.949, 14.398], [12.515, 5.648, 16.746], [12.514, 2.752, 16.744], [12.536, 0.006, 16.498], [9.751, 5.63, 16.834], [9.75, 2.783, 16.835], [9.793, 0.014, 16.746], [6.9, 5.631, 16.834], [6.9, 2.777, 16.834], [6.897, 0.011, 16.744], [11.126, 4.204, 18.938], [11.126, 1.408, 18.938], [11.126, 6.999, 18.938], [8.33, 4.204, 18.938], [8.33, 1.408, 18.938], [8.33, 6.999, 18.938], [13.921, 4.204, 18.938], [13.921, 1.408, 18.938], [13.921, 6.999, 18.938], [12.524, 5.602, 20.976], [12.524, 2.806, 20.976], [12.524, 0.011, 20.976], [9.728, 5.602, 20.976], [9.728, 2.806, 20.976], [9.728, 0.011, 20.976], [6.932, 5.602, 20.976], [6.932, 2.806, 20.976], [6.932, 0.011, 20.976]]}, "structure_relaxed_by_DFT": {"cell_angstrom": [[8.387, 0.0, 0.0], [0.0, 8.387, 0.0], [0.0, 0.0, 26.476]], "elements": ["Ba", "Ba", "Ba", "Ba", "O", "O", "O", "O", "Zr", "Zr", "Zr", "Zr", "O", "O", "O", "O", "O", "O", "O", "O", "Ba", "Ba", "Ba", "Ba", "O", "O", "O", "O", "Zr", "Zr", "Zr", "Zr", "O", "O", "O", "O", "O", "O", "O", "O", "Ag", "Ag", "Ag", "Ag", "Ag", "Ag", "Ag", "Ag", "Ag", "Ag", "Ag", "Ag", "Ag", "Ag", "Ag", "Ag", "Ag", "Ag", "Ag", "Ag", "Ag", "Ag", "Ag", "Ag", "Ag", "Ag", "Ag", "Ag", "Ag", "Ag", "Ag", "Ag", "Ag", "Ag", "Ag", "Ag"], "positions_angstrom": [[8.377, -0.002, 11.544], [8.39, 4.185, 11.556], [4.195, -0.003, 11.462], [4.193, 4.197, 11.544], [2.18, 6.368, 11.704], [2.168, 2.021, 11.705], [6.198, 6.38, 11.699], [6.208, 2.009, 11.701], [2.1, 6.294, 9.654], [2.1, 2.091, 9.653], [6.284, 6.294, 9.654], [6.284, 2.092, 9.653], [-0.001, 6.274, 9.675], [-0.002, 2.114, 9.67], [4.191, 6.274, 9.57], [4.191, 2.113, 9.577], [2.077, 0.0, 9.578], [2.079, 4.193, 9.671], [6.306, 0.0, 9.568], [6.301, 4.193, 9.674], [0.0, 0.0, 7.491], [0.0, 4.193, 7.491], [4.193, 0.0, 7.491], [4.193, 4.193, 7.491], [2.097, 6.29, 7.491], [2.097, 2.097, 7.491], [6.29, 6.29, 7.491], [6.29, 2.097, 7.491], [2.097, 6.29, 5.516], [2.097, 2.097, 5.516], [6.29, 6.29, 5.516], [6.29, 2.097, 5.516], [8.386, 6.29, 5.502], [8.386, 2.097, 5.502], [4.193, 6.29, 5.502], [4.193, 2.097, 5.502], [2.096, 8.386, 5.5], [2.096, 4.193, 5.5], [6.29, 8.386, 5.5], [6.29, 4.193, 5.5], [11.112, 4.197, 14.572], [11.076, 1.469, 14.141], [11.078, 6.927, 14.148], [8.329, 4.206, 14.69], [8.346, 1.424, 14.574], [8.346, 6.987, 14.577], [13.934, 4.217, 14.582], [14.004, 1.486, 14.158], [14.003, 6.948, 14.174], [12.524, 5.668, 16.517], [12.528, 2.745, 16.515], [12.531, 0.015, 16.202], [9.76, 5.626, 16.602], [9.761, 2.775, 16.602], [9.802, 0.008, 16.514], [6.908, 5.637, 16.605], [6.909, 2.784, 16.603], [6.88, 0.018, 16.516], [11.13, 4.204, 18.661], [11.13, 1.408, 18.661], [11.13, 6.999, 18.661], [8.334, 4.204, 18.661], [8.334, 1.408, 18.661], [8.334, 6.999, 18.661], [13.925, 4.204, 18.661], [13.925, 1.408, 18.661], [13.925, 6.999, 18.661], [12.527, 5.602, 20.699], [12.527, 2.806, 20.699], [12.527, 0.011, 20.699], [9.732, 5.602, 20.699], [9.732, 2.806, 20.699], [9.732, 0.011, 20.699], [6.936, 5.602, 20.699], [6.936, 2.806, 20.699], [6.936, 0.011, 20.699]]}, "run_times": ["search of a film's placings with PET-MAD (76 atoms): 53 s on 16 vCPUs (AMD EPYC).", "r²SCAN+rVV10 relaxation of a slab, 5 runs (36 to 76 atoms): 38 to 294 s each on 16 vCPUs (AMD EPYC, Intel Xeon).", "r²SCAN+rVV10 levels of a slab (76 atoms): 190 s on 16 vCPUs (Intel Xeon)."]}